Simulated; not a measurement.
{"formula": "K3Nd(PO4)2", "space_group": "P2_1/m", "property": "elastic stiffness", "method": {"name": "r²SCAN, from the stresses under strains of about 1% with the atoms relaxed, at 0 K", "program": "our DFT code", "known_error": "In our tests of r²SCAN on semiconductors and insulators without moments, the bulk modulus was typically 6% from the measured one (167 crystals), and the shear modulus 4%, mostly too high (57)."}, "notes": ["The constants are the independent ones, in Voigt's notation, with x along a and y in the plane of a and b.", "The first three moduli are a polycrystal's, as Hill's means of Reuss's and Voigt's bounds, and they give the sound speeds and the Debye temperature. The hydrostatic bulk modulus is a single crystal's, in the limit of zero pressure. The minimum conductivity is Cahill's estimate of what vibrations alone would carry in the same solid fully disordered, at high temperature, and isn't the crystal's.", "An elastically stable crystal can still have unstable vibrations.", "With 4f held in the core, any softening from those electrons' order or their response to a strain is left out. In our tests on 19 such crystals of trivalent lanthanides, eight of them elements, the bulk modulus was typically 4% from the measured one.", "The remaining notes are on the crystal's structure and ground state.", "Nd is calculated as trivalent, with its 4f electrons held in the core, so their moment and levels are left out. Its PAW file is pslibrary's, regenerated with an added f projector that was set by agreement with VASP.", "The gap in r²SCAN is usually too narrow, but the 4f levels that are left out, above all Pr's and Tb's, can really lie inside a wide gap, and make the real one narrower still."], "structure": {"cell": {"a": 7.439, "b": 5.649, "c": 9.551, "beta": 90.77}, "sites": [["K", "2e", 0.008, 0.25, 0.1898], ["K", "2e", 0.3001, 0.25, 0.9173], ["K", "2e", 0.863, 0.25, 0.5942], ["Nd", "2e", 0.5069, 0.25, 0.2926], ["P", "2e", 0.3033, 0.25, 0.5745], ["P", "2e", 0.7359, 0.25, 0.9141], ["O", "2e", 0.2166, 0.25, 0.4261], ["O", "2e", 0.509, 0.25, 0.5547], ["O", "2e", 0.6789, 0.25, 0.0693], ["O", "2e", 0.9398, 0.25, 0.9002], ["O", "4f", 0.2459, 0.0266, 0.6555], ["O", "4f", 0.3434, 0.5274, 0.159]], "relaxed_in": "r²SCAN", "starting_structure": "a calculated one from the Materials Project"}, "values": {"bulk_modulus_GPa": 58.0, "shear_modulus_GPa": 26.6, "young_modulus_GPa": 69.2, "poisson_ratio": 0.3, "elastically_stable": true, "elastic_constants_GPa": {"C11": 91.3, "C12": 27.9, "C13": 34.3, "C22": 104, "C23": 35.9, "C33": 142, "C44": 11.8, "C55": 31.5, "C66": 24.2, "C15": 2.8, "C25": 4.4, "C35": 2.6, "C46": -1.6}, "density_g_per_cm3": 3.74, "hydrostatic_bulk_modulus_GPa": 56.6, "bulk_modulus_bounds_GPa": [56.6, 59.3], "shear_modulus_bounds_GPa": [23.7, 29.5], "universal_anisotropy_index": 1.3, "bulk_over_shear_modulus": 2.18, "young_moduli_along_x_y_z_GPa": [79.1, 90.6, 122], "linear_compressibilities_along_x_y_z_per_TPa": [7.72, 6.35, 3.6], "longitudinal_sound_speed_km_per_s": 5.0, "transverse_sound_speed_km_per_s": 2.67, "mean_sound_speed_km_per_s": 2.98, "debye_temperature_K": 365, "minimum_lattice_thermal_conductivity_W_per_m_K": 0.97}, "measured": ["Measured: density 3.75 g/cm³ (monoclinic, from lattice constants)."], "ground_state": {"method": "r²SCAN", "program": "our DFT code", "energy_above_hull_meV_per_atom": 0, "magnetic_order_without_4f_moments": "none"}, "run_times": {"this_property": ["Our DFT code, r²SCAN relaxation in a fixed cell for the elastic constants, 9 runs (28 atoms, 48 k-points): from 16 s (3 steps) to 45 s (6 steps) on 16 vCPUs (AMD EPYC), summing to 4.4 min."]}}